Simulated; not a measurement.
{"material": "Pb(001) on Mo-ended MoC(0001) (tungsten carbide structure)", "family": "metal films on conducting carbides and nitrides", "design": {"metal": "Pb(001)", "substrate": "MoC(0001):Mo"}, "interface": "Pb(001) on Mo-ended MoC(0001) (tungsten carbide structure)", "metal_structure": "fcc", "model": "A clean film on a clean face, at 0 K. It is strained to a common cell with at least six of its atoms to a layer, and never to a smaller one or a multiple of that, even where the two lattices match, so it usually meets the face at many different sites. The work of adhesion is the work to part them, or twice the metal's surface energy if that is less. The contact angle follows from it by the Young–Dupré equation.", "method": "r²SCAN+rVV10 with PAW at 450 eV, in the DFT code. The learned potential PET-MAD searched for the face's reconstruction and the film's placing, and DFT relaxed the lowest that it found, with the ceramic's lower half held and the film's outer layers rigid. There is no dipole correction. Each material's crystal and surface energy, and an insulator's band edges, were calculated once beforehand, and aren't among this design's timed runs.", "check_against_measurements": {"summary": "The work of adhesion was compared with published wetting, mostly read at second hand (Samsonov 1980, Xiao 1996, Nicholas 1998, Frage 2002, and others). Nearly all is of liquid drops, whose works were divided by 0.78, the median ratio of the liquids' measured tensions to the calculated surface energies. Only six pairs on these crystals were scored, too few for a verdict. Changes between Ag, Cu, Co and Ni on TiN were 0.89 J/m² off, against 1.68 for predicting none. The one change of substrate was 2.7 J/m² off, against a single doubtful angle for Co on ZrN, so the least change is supported only for a change of metal. On TiN and TiC, Ag, Cu, Co and Sn came out 0.5 to 1.2 J/m² too high. Pairs that reacted in the laboratory or were disputed were left out, though some are allowed here, such as Co on TiC. The angle was not scored, and the height is unchecked. Those six are all on the rock salt structure. Two that were found later, Cu on Mo₂C and Ag on Ti₂SnC, were missed by 0.1 and 0.2 J/m². The second was calculated to wet fully, so its value is just twice silver's surface energy. The other structures are unchecked, as are films of Sb, Bi and compounds.", "properties": {"work of adhesion": {"bar": "missed, with an error in a change of 1.30 J/m² where at most 0.45 was allowed, on 4 independent changes where 8 were needed", "least_change_taken_as_resolved": "1.5 J/m²"}}}, "warnings": ["This face's ending names its highest atoms, or an ionic crystal's highest cation, which needn't make up its whole outer plane."], "work_of_adhesion_J_per_m2": 0.93, "work_to_part_J_per_m2": 2.23, "work_to_part_before_sides_relax_J_per_m2": 2.34, "work_to_part_by_PET_MAD_J_per_m2": 2.12, "given_back_as_sides_relax_J_per_m2": {"film": 0.09, "ceramic": 0.02}, "contact_angle_degrees": 0, "metal_surface_energy_J_per_m2": 0.47, "ceramic_surface_energy_mean_of_both_faces_J_per_m2": 5.04, "first_layer_above_highest_ceramic_atom_angstrom": 2.47, "first_layer_to_nearest_ceramic_atom": {"Pb–Mo": {"least_angstrom": 2.86, "mean_angstrom": 2.88, "film_atoms": 8, "film_atoms_near_the_least": 8, "near_means_within_angstrom": 0.35}, "Pb–C": {"least_angstrom": 3.78, "mean_angstrom": 3.92, "film_atoms": 8, "film_atoms_near_the_least": 8, "near_means_within_angstrom": 0.35}}, "in_the_top_angstrom_of_a_cell_of_the_bare_face": "1 Mo", "area_angstrom2": 102.4, "film_principal_strains": [0.0265, 0.016], "angle_as_laid_between_film_shortest_in_plane_bond_and_face_shortest_repeat_degrees": 15.3, "k_mesh": [5, 2, 1], "crystals": ["MoC is indexed in P-6m2, with a = 2.906 Å, c = 2.815 Å, as DFT relaxed it. It started from the Materials Project's entry mp-2305, which PET-MAD relaxed first."], "structure_relaxed_by_PET_MAD": {"cell_angstrom": [[4.359, 2.517, 0.0], [-10.171, 17.616, 0.0], [0.0, 0.0, 27.621]], "elements": ["Mo", "Mo", "Mo", "Mo", "Mo", "Mo", "Mo", "Mo", "Mo", "Mo", "Mo", "Mo", "Mo", "Mo", "C", "C", "C", "C", "C", "C", "C", "C", "C", "C", "C", "C", "C", "C", "Mo", "Mo", "Mo", "Mo", "Mo", "Mo", "Mo", "Mo", "Mo", "Mo", "Mo", "Mo", "Mo", "Mo", "C", "C", "C", "C", "C", "C", "C", "C", "C", "C", "C", "C", "C", "C", "Mo", "Mo", "Mo", "Mo", "Mo", "Mo", "Mo", "Mo", "Mo", "Mo", "Mo", "Mo", "Mo", "Mo", "C", "C", "C", "C", "C", "C", "C", "C", "C", "C", "C", "C", "C", "C", "Pb", "Pb", "Pb", "Pb", "Pb", "Pb", "Pb", "Pb", "Pb", "Pb", "Pb", "Pb", "Pb", "Pb", "Pb", "Pb", "Pb", "Pb", "Pb", "Pb", "Pb", "Pb", "Pb", "Pb", "Pb", "Pb", "Pb", "Pb", "Pb", "Pb", "Pb", "Pb"], "positions_angstrom": [[-8.716, 15.098, 12.202], [-7.287, 17.606, 12.209], [-7.268, 12.606, 12.2], [-5.792, 15.097, 12.193], [-5.832, 10.061, 12.207], [-4.365, 12.564, 12.204], [-4.347, 7.558, 12.19], [-2.89, 10.048, 12.2], [-2.92, 5.013, 12.209], [-1.452, 7.555, 12.203], [-1.425, 2.498, 12.197], [-0.01, 5.036, 12.202], [-10.166, 17.604, 12.201], [1.459, 2.543, 12.195], [-4.344, 15.947, 10.851], [-7.258, 15.935, 10.869], [-2.918, 13.419, 10.865], [-5.805, 13.428, 10.863], [-1.444, 10.903, 10.865], [-4.369, 10.891, 10.866], [0.003, 8.393, 10.868], [-2.89, 8.394, 10.85], [1.453, 5.863, 10.866], [-1.471, 5.865, 10.866], [2.922, 3.36, 10.853], [0.014, 3.361, 10.856], [-5.826, 18.442, 10.864], [1.45, 0.842, 10.866], [-8.717, 15.1, 9.418], [-7.267, 17.615, 9.426], [-7.263, 12.585, 9.419], [-5.809, 15.102, 9.421], [-5.815, 10.065, 9.424], [-4.361, 12.582, 9.423], [-4.356, 7.551, 9.42], [-2.905, 10.067, 9.419], [-2.908, 5.032, 9.426], [-1.452, 7.55, 9.418], [-1.45, 2.519, 9.42], [-0.001, 5.034, 9.421], [0.0, -0.0, 9.419], [1.456, 2.519, 9.42], [-4.359, 15.939, 8.069], [-7.265, 15.939, 8.069], [-2.906, 13.422, 8.069], [-5.812, 13.422, 8.069], [-1.453, 10.905, 8.069], [-4.359, 10.905, 8.069], [0.0, 8.389, 8.069], [-2.906, 8.389, 8.069], [1.453, 5.872, 8.069], [-1.453, 5.872, 8.069], [2.906, 3.356, 8.069], [-0.0, 3.356, 8.069], [-5.812, 18.455, 8.069], [1.453, 0.839, 8.069], [-8.718, 15.101, 6.581], [-7.265, 17.617, 6.581], [-7.265, 12.584, 6.581], [-5.812, 15.101, 6.581], [-5.812, 10.068, 6.581], [-4.359, 12.584, 6.581], [-4.359, 7.551, 6.581], [-2.906, 10.068, 6.581], [-2.906, 5.034, 6.581], [-1.453, 7.551, 6.581], [-1.453, 2.518, 6.581], [0.0, 5.034, 6.581], [0.0, 0.001, 6.581], [1.453, 2.518, 6.581], [-4.358, 15.94, 5.5], [-7.264, 15.94, 5.5], [-2.905, 13.423, 5.5], [-5.811, 13.423, 5.5], [-1.452, 10.907, 5.5], [-4.358, 10.907, 5.5], [0.001, 8.39, 5.5], [-2.905, 8.39, 5.5], [1.454, 5.873, 5.5], [-1.452, 5.873, 5.5], [2.907, 3.357, 5.5], [0.001, 3.357, 5.5], [-5.811, 18.456, 5.5], [1.454, 0.84, 5.5], [-4.341, 10.433, 14.678], [-1.138, 9.306, 14.669], [-7.088, 14.59, 14.671], [-3.392, 13.743, 14.681], [-9.578, 19.069, 14.677], [-5.894, 18.279, 14.669], [-11.87, 23.58, 14.673], [-8.635, 22.581, 14.681], [-2.053, 11.679, 17.149], [-2.995, 8.188, 17.166], [-4.634, 16.062, 17.165], [-5.514, 12.618, 17.152], [-7.17, 20.463, 17.159], [-8.044, 17.028, 17.113], [-9.678, 24.887, 17.113], [-10.613, 21.416, 17.159], [-4.28, 10.393, 19.644], [-0.829, 9.449, 19.644], [-6.823, 14.797, 19.644], [-3.372, 13.853, 19.644], [-9.365, 19.201, 19.644], [-5.915, 18.257, 19.644], [-11.908, 23.605, 19.644], [-8.457, 22.661, 19.644], [-2.1, 11.651, 22.121], [-3.009, 8.191, 22.121], [-4.643, 16.055, 22.121], [-5.551, 12.595, 22.121], [-7.186, 20.459, 22.121], [-8.094, 16.999, 22.121], [-9.729, 24.863, 22.121], [-10.637, 21.403, 22.121]]}, "structure_relaxed_by_DFT": {"cell_angstrom": [[4.359, 2.517, 0.0], [-10.171, 17.616, 0.0], [0.0, 0.0, 27.621]], "elements": ["Mo", "Mo", "Mo", "Mo", "Mo", "Mo", "Mo", "Mo", "Mo", "Mo", "Mo", "Mo", "Mo", "Mo", "C", "C", "C", "C", "C", "C", "C", "C", "C", "C", "C", "C", "C", "C", "Mo", "Mo", "Mo", "Mo", "Mo", "Mo", "Mo", "Mo", "Mo", "Mo", "Mo", "Mo", "Mo", "Mo", "C", "C", "C", "C", "C", "C", "C", "C", "C", "C", "C", "C", "C", "C", "Mo", "Mo", "Mo", "Mo", "Mo", "Mo", "Mo", "Mo", "Mo", "Mo", "Mo", "Mo", "Mo", "Mo", "C", "C", "C", "C", "C", "C", "C", "C", "C", "C", "C", "C", "C", "C", "Pb", "Pb", "Pb", "Pb", "Pb", "Pb", "Pb", "Pb", "Pb", "Pb", "Pb", "Pb", "Pb", "Pb", "Pb", "Pb", "Pb", "Pb", "Pb", "Pb", "Pb", "Pb", "Pb", "Pb", "Pb", "Pb", "Pb", "Pb", "Pb", "Pb", "Pb", "Pb"], "positions_angstrom": [[-8.706, 15.098, 12.233], [-7.3, 17.602, 12.242], [-7.257, 12.615, 12.228], [-5.779, 15.107, 12.227], [-5.846, 10.059, 12.237], [-4.379, 12.563, 12.235], [-4.335, 7.572, 12.227], [-2.881, 10.059, 12.23], [-2.936, 5.01, 12.241], [-1.448, 7.568, 12.233], [-1.418, 2.516, 12.228], [-0.016, 5.032, 12.234], [-10.176, 17.615, 12.234], [1.47, 2.55, 12.229], [-4.346, 15.947, 10.891], [-7.249, 15.936, 10.904], [-2.919, 13.431, 10.908], [-5.802, 13.439, 10.898], [-1.435, 10.905, 10.9], [-4.363, 10.891, 10.91], [0.006, 8.407, 10.903], [-2.894, 8.397, 10.89], [1.46, 5.863, 10.906], [-1.47, 5.872, 10.912], [2.918, 3.37, 10.895], [0.019, 3.36, 10.896], [-5.824, 18.446, 10.914], [1.451, 0.854, 10.905], [-8.717, 15.102, 9.437], [-7.266, 17.617, 9.439], [-7.262, 12.586, 9.434], [-5.807, 15.103, 9.432], [-5.813, 10.068, 9.438], [-4.359, 12.582, 9.438], [-4.354, 7.553, 9.432], [-2.904, 10.069, 9.435], [-2.906, 5.033, 9.439], [-1.451, 7.551, 9.436], [-1.449, 2.52, 9.433], [-0.0, 5.036, 9.437], [0.002, 0.0, 9.438], [1.457, 2.52, 9.433], [-4.359, 15.939, 8.069], [-7.265, 15.939, 8.069], [-2.906, 13.422, 8.069], [-5.812, 13.422, 8.069], [-1.453, 10.905, 8.069], [-4.359, 10.905, 8.069], [0.0, 8.389, 8.069], [-2.906, 8.389, 8.069], [1.453, 5.872, 8.069], [-1.453, 5.872, 8.069], [2.906, 3.356, 8.069], [0.0, 3.356, 8.069], [-5.812, 18.455, 8.069], [1.453, 0.839, 8.069], [-8.718, 15.101, 6.581], [-7.265, 17.617, 6.581], [-7.265, 12.584, 6.581], [-5.812, 15.101, 6.581], [-5.812, 10.068, 6.581], [-4.359, 12.584, 6.581], [-4.359, 7.551, 6.581], [-2.906, 10.068, 6.581], [-2.906, 5.034, 6.581], [-1.453, 7.551, 6.581], [-1.453, 2.518, 6.581], [0.0, 5.034, 6.581], [0.0, 0.001, 6.581], [1.453, 2.518, 6.581], [-4.358, 15.94, 5.5], [-7.264, 15.94, 5.5], [-2.905, 13.423, 5.5], [-5.811, 13.423, 5.5], [-1.452, 10.907, 5.5], [-4.358, 10.907, 5.5], [0.001, 8.39, 5.5], [-2.905, 8.39, 5.5], [1.454, 5.873, 5.5], [-1.452, 5.873, 5.5], [2.907, 3.357, 5.5], [0.001, 3.357, 5.5], [-5.811, 18.456, 5.5], [1.454, 0.84, 5.5], [-4.332, 10.407, 14.709], [-1.145, 9.31, 14.723], [-7.079, 14.593, 14.724], [-3.45, 13.797, 14.716], [-9.645, 19.126, 14.721], [-5.855, 18.307, 14.695], [-11.851, 23.607, 14.698], [-8.628, 22.462, 14.718], [-2.059, 11.7, 17.118], [-3.018, 8.181, 17.206], [-4.652, 16.061, 17.205], [-5.5, 12.595, 17.137], [-7.158, 20.442, 17.194], [-7.983, 17.067, 17.052], [-9.629, 24.909, 17.056], [-10.632, 21.448, 17.177], [-4.307, 10.374, 19.599], [-0.856, 9.43, 19.599], [-6.85, 14.778, 19.599], [-3.399, 13.834, 19.599], [-9.392, 19.182, 19.599], [-5.942, 18.238, 19.599], [-11.935, 23.586, 19.599], [-8.484, 22.643, 19.599], [-2.128, 11.632, 22.076], [-3.036, 8.172, 22.076], [-4.67, 16.036, 22.076], [-5.578, 12.576, 22.076], [-7.213, 20.441, 22.076], [-8.121, 16.98, 22.076], [-9.756, 24.845, 22.076], [-10.664, 21.384, 22.076]]}, "work_of_adhesion_is_capped": "The calculated work to part is larger than the metal's own work of cohesion, so the work of adhesion is the latter. The work to part is the interface's, and a margin of under about 0.1 J/m² doesn't settle which would break first.", "run_times": ["search of a film's placings with PET-MAD (116 atoms): 68 s on 16 vCPUs (AMD EPYC).", "r²SCAN+rVV10 relaxation of a slab, 5 runs (32 to 116 atoms): 123 to 197 s each on 16 vCPUs (AMD EPYC, Intel Xeon)."]}